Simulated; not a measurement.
{"formula": "TlCdScTe3", "space_group": "P2_1/m", "property": "Bader charges", "method": {"name": "r²SCAN+rVV10, with Bader's analysis of the density", "program": "our DFT code", "known_error": "In our tests on over 100 crystals, our DFT code's and VASP's mean charges of an element differed by 0.01 e in the median, and by about 0.3 e at most, in perchlorates, where our DFT code's match a calculation with all the electrons."}, "notes": ["Sites are numbered by element in the order of the structure's list, and are given only where an element's atoms differ by 0.05 e or more.", "A Bader charge is not an oxidation state: in a salt it's usually smaller, and in an alloy it also counts how the atoms share the space.", "Our own script averages the atoms' charges, and gives any maximum of the density on a bond between two like atoms of a non-metal or metalloid to those atoms.", "The values leave out spin–orbit coupling.", "The remaining notes are on the crystal's structure and ground state.", "Without spin–orbit coupling, a narrow gap in r²SCAN+rVV10 of a compound of Sb, Te, Hg or Tl can be too wide as well as too narrow.", "With spin–orbit coupling a gap in r²SCAN+rVV10 is usually too narrow, so it needn't be nearer the real one than the gap without."], "values": {"mean_charges_e": {"Tl": 0.53, "Cd": 0.49, "Sc": 1.7, "Te": -0.9}, "charges_of_unlike_sites_e": {"Te1": -0.92, "Te2": -1.08, "Te3": -0.7}, "mean_basin_volumes_Å3": {"Tl": 31.9, "Cd": 20.8, "Sc": 12.2, "Te": 42.1}}, "structure": {"cell": {"a": 8.991, "b": 4.331, "c": 10.243, "beta": 106.51}, "sites": [["Tl", "2e", 0.2105, 0.25, 0.2382], ["Cd", "2e", 0.0802, 0.25, 0.6069], ["Sc", "2e", 0.6707, 0.25, 0.1368], ["Te", "2e", 0.1094, 0.25, 0.8834], ["Te", "2e", 0.5439, 0.25, 0.8448], ["Te", "2e", 0.7481, 0.25, 0.4567]], "relaxed_in": "r²SCAN+rVV10", "starting_structure": "a calculated one from the Alexandria database"}, "ground_state": {"method": "r²SCAN+rVV10", "program": "our DFT code", "energy_above_hull_meV_per_atom": 50, "magnetic_order": "none"}, "run_times": {"this_property": ["Our DFT code, r²SCAN+rVV10 single point with Bader charges (12 atoms, 100 k-points): 19 s on 16 vCPUs (Intel Xeon)."]}}